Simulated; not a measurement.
{"step": "CH3OH* → CH3* + OH*", "face": "Ru(0001)", "about": "Part of a network of reactions for the thermal atomic layer deposition of Ru on itself. The slab was cut from the crystal at rev-vdW-DF2's lattice (a = 2.711, c = 4.276 Å), and is 6.4 Å thick, with its lowest 50% of atoms held. In rev-vdW-DF2's tests of this slab with Cl, CO and an adatom, a finer k-mesh than the energies' moved an energy of adsorption by up to 0.01 eV (0.5%), a wider cell (where the site was the same) by 0.01 eV (0.6%), and more held layers by 0.07 eV (3.3%), where the percentages are of those energies' mean size.", "method": "Plane-wave PAW DFT in our DFT code. rev-vdW-DF2 made the structures and vibrations, from starts that learned potentials proposed, and r²SCAN+rVV10, optB88-vdW and RPBE are single points on those structures. optB88-vdW is close kin to rev-vdW-DF2, so their agreement shows little, and RPBE has no dispersion, so it binds large fragments too weakly. A star marks what is adsorbed. Each fragment is alone in its cell on a clean face, where a film that grows is crowded and rough. Energies are electronic, with no zero-point energy unless they say so. The slab is Ru64, with its lowest 32 atoms held, in a cell of 1.02 nm² by 22.5 Å, with a dipole correction. Its k-mesh is 2×2 shifted for structures and 3×3 shifted for energies, which are extrapolated from a Gaussian smearing of 0.2 eV. Each energy had a search for lower electronic states. rev-vdW-DF2's also tested for a magnet, and the other methods have spin only where it found one. Wavenumbers are with the slab held still, so by the reduced mass the stretch of a bond to one of its atoms is too low, by up to about half where that atom is much the lighter. Reactants and products are each at their lowest found, and apart, from runs that aren't among those timed here. Free molecules and solids were relaxed in rev-vdW-DF2 too, in cells and meshes of their own, and each method has one cutoff for them and the slab. Atoms count as bonded within 1.22 times the sum of their covalent radii plus 0.1 Å, and hollows of different stacking aren't told apart.", "search": "The learned potential PET-MAD began 18 scans and 40 guesses with the bonds half made, and refined the lowest, which it also tried at 24 other places. Another learned potential climbed from 32 copies of the lowest tops. DFT tried 2 of the lowest paths, and a lower one may exist. Moves between sites and conformers are taken to be faster than the step. One calculator jumped between all these structures, which is the likely cause of any warning on its trajectory's energy.", "known_errors": ["Against 15 barriers of small molecules on Ru, Rh, Ir and NiAl, derived from measurements (three are those of functionals that match molecular beams, one of them RPBE), the mean absolute error was 0.41 eV (46% of the mean size) in rev-vdW-DF2, 0.50 (55%) in r²SCAN+rVV10, 0.35 (39%) in optB88-vdW and 0.16 (18%) in RPBE. On average rev-vdW-DF2 put the 7 from the gas 0.56 eV (77%) too low, the 5 splittings on the surface 0.29 eV (31%) too low and the 3 recombinations 0.28 eV (22%) too high. In rev-vdW-DF2, 29 differences between them of over 0.2 eV (0.87 on average) were 58% off, and 86% had the right sign. So rev-vdW-DF2 missed our pass mark (0.2 eV and 25%, with differences under 50% off and 85% right in sign). RPBE met it. Trends between faces are barely tested. No measured case had a halogen, a precursor or a large ligand, or was on Mo or a silicide.", "A random 162 steps were searched again on PET-MAD alone, about three times as hard and from another seed. In rev-vdW-DF2 its top was over 0.1 eV lower (about 14% of a typical barrier) in 24, and that much higher in 11. Only 10 of the lower ones were converged saddles that lead to the products, and those were at most 0.5 eV lower.", "As a test of the program alone, VASP made r²SCAN+rVV10 single points on the same structures for 1099 steps of smaller fragments without spin. Its barriers differed from our DFT code's by a mean 0.004 eV (0.6% of their mean size), and by at most 0.03."], "outcome": "The top is a saddle that was converged on DFT's forces, with a negative curvature along its mode. DFT relaxations from its two sides gave the structures before and after it. Those could stop at 0.05 eV/Å, so either may be a shelf and no true minimum.", "top_above_the_reactants_eV": {"rev-vdW-DF2": 1.68, "r²SCAN+rVV10": 1.83, "optB88-vdW": 1.67, "RPBE": 1.82, "range": "0.16 eV, 9% of their mean size (0.16 eV without RPBE)"}, "top_above_the_free_molecule_eV": {"rev-vdW-DF2": 0.92, "r²SCAN+rVV10": 0.91, "optB88-vdW": 0.88, "RPBE": 1.7, "range": "0.82 eV, 74% of their mean size (0.04 eV without RPBE)", "signs": "agree"}, "reaction_energy_eV": {"rev-vdW-DF2": -0.96, "r²SCAN+rVV10": -1.12, "optB88-vdW": -0.83, "RPBE": -0.56, "range": "0.56 eV, 65% of their mean size (0.29 eV without RPBE)", "signs": "agree"}, "rates": {"about": "By transition-state theory, at kT/h over the highest in free energy of the top and the two sides, with no tunnelling, diffusion or count of equivalent paths. Where two fragments meet, a constant is per site, and is to be multiplied by both coverages. The adsorbate's atoms vibrate harmonically on a rigid slab, with imaginary modes and those under 50 cm⁻¹ raised to that, which understates the entropy of what is loosely bound.", "°C": [200, 300, 400], "forward": {"rev-vdW-DF2_zero_point_change_to_the_top_eV": -0.16, "rev-vdW-DF2_prefactor_over_the_top_at_300_°C_per_s": "1.2e+13", "log10_rate_constant_per_s": {"rev-vdW-DF2": [-3.3, -0.3, 1.8], "r²SCAN+rVV10": [-4.8, -1.6, 0.7], "optB88-vdW": [-3.1, -0.2, 1.9], "RPBE": [-4.7, -1.5, 0.8], "range": [1.7, 1.4, 1.2], "range_without_RPBE": [1.7, 1.4, 1.2]}}, "backward": {"rev-vdW-DF2_zero_point_change_to_the_top_eV": 0.02, "rev-vdW-DF2_prefactor_over_the_top_at_300_°C_per_s": "1.6e+14", "log10_rate_constant_per_s": {"rev-vdW-DF2": [-14.2, -9.2, -5.7], "r²SCAN+rVV10": [-17.5, -11.9, -8.0], "optB88-vdW": [-12.7, -7.9, -4.6], "RPBE": [-11.4, -6.9, -3.7], "range": [6.1, 5.0, 4.3], "range_without_RPBE": [4.8, 4.0, 3.4]}}, "from_the_gas": {"about": "Of an ideal gas that is trapped at every collision, and then either leaves or takes this step, on 15 sites a nm².", "collisions_per_site_and_s_at_10_Pa": [14000.0, 13000.0, 12000.0], "log10_chance_per_collision": {"rev-vdW-DF2": [-11.9, -10.2, -8.9], "r²SCAN+rVV10": [-11.7, -10.0, -8.8], "optB88-vdW": [-11.5, -9.8, -8.6], "RPBE": [-20.1, -17.0, -14.7], "range": [8.6, 7.2, 6.1], "range_without_RPBE": [0.4, 0.4, 0.3]}}}, "in_rev-vdW-DF2": {"apart": {"CH3OH*": "O to 1 Ru", "CH3*": "C to 3 Ru", "OH*": "O to 3 Ru"}, "along_the_path": {"before": {"eV_against_the_top_on_the_structures_mesh": -1.69, "parting_C1–O5_Å": 1.45, "bonded": "O to 1 Ru"}, "top": {"eV_against_the_top_on_the_structures_mesh": 0.0, "parting_C1–O5_Å": 2.12, "bonded": "O to 2 Ru"}, "after": {"eV_against_the_top_on_the_structures_mesh": -2.26, "parting_C1–O5_Å": 3.06, "bonded": "C to 3 Ru; O to 2 Ru"}}, "at_the_top": {"bonds_to_the_slab_Å": {"O5–Ru(s)": [2.19, 2.19]}, "own_bonds_Å": {"C1–H2": 1.09, "C1–H3": 1.09, "C1–H4": 1.09, "O5–H6": 0.99}, "bader_charge_e": -0.27, "bader_charges_e": {"C1": -0.01, "H2": 0.07, "H3": 0.07, "H4": 0.06, "O5": -0.97, "H6": 0.52}, "work_function_eV": {"clean": 5.3, "with_it": 4.65}, "d_band_centre_of_the_bonded_atoms_when_clean_eV": -1.46, "largest_move_of_a_slab_atom_Å": 0.08, "wavenumbers_cm-1": "482i 47 101 122 127 168 331 512 602 655 755 964 1350 1368 2999 3154 3184 3409", "structure_Å": "C1 0.00 0.00 2.90; H2 1.02 0.08 2.52; H3 -0.59 0.91 2.95; H4 -0.18 -0.76 3.66; O5 -1.49 -0.99 1.77; H6 -1.46 -1.90 2.16; Ru(s) -0.11 -0.75 0.08; Ru(s) -2.78 -0.74 0.03"}}, "notes": ["No barrier was sought between the gas and its adsorbed state."], "run_times": ["a search for a fragment's poses with the learned potential PET-MAD (70 atoms): 134 s on 16 vCPUs (AMD EPYC).", "a search for a step's saddles with the learned potential PET-MAD (70 atoms): 1,470 s on 16 vCPUs (AMD EPYC).", "rev-vdW-DF2 search for a saddle and its ends in our DFT code, with the learned potential PET-MAD choosing the steps, 2 runs (70 atoms): 314 to 3,245 s each on 16 vCPUs (AMD EPYC).", "rev-vdW-DF2 relaxation of a slab in our DFT code (64 atoms): 29 s on 16 vCPUs (AMD EPYC).", "rev-vdW-DF2 single point on a slab in our DFT code, with a search for lower electronic states, 3 runs (64 to 70 atoms): 16 to 502 s each on 16 vCPUs (AMD EPYC).", "r²SCAN+rVV10 single point on a slab in our DFT code, with a search for lower electronic states, 2 runs (64 to 70 atoms): 108 to 130 s each on 16 vCPUs (AMD EPYC).", "optB88-vdW single point on a slab in our DFT code, with a search for lower electronic states, 2 runs (64 to 70 atoms): 32 to 43 s each on 16 vCPUs (AMD EPYC).", "RPBE single point on a slab in our DFT code, with a search for lower electronic states, 2 runs (64 to 70 atoms): 24 to 40 s each on 16 vCPUs (AMD EPYC).", "searches for saddles and their ends with a learned potential, and not DFT (70 atoms): 18 s on one shared H100.", "rev-vdW-DF2 force constants of an adsorbate by finite differences in our DFT code (70 atoms): 470 s on 16 vCPUs (AMD EPYC)."]}